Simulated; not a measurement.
{"material": "perovskite LaLuO₃, as a (001) film at +2% biaxial strain", "wanted": "its permittivity, soft modes and gap, as a capacitor's dielectric", "series": ["perovskite LaMO₃, as a (001) film at +2% biaxial strain: M changes", "perovskite LaLuO₃, as a (001) film under biaxial strain: the strain changes", "perovskite LaLuO₃, as a (hkl) film at +2% biaxial strain: the film's plane changes"], "method": "Plane-wave PAW DFT in VASP 6.6.1 (a patched build, r10), at 0 K and without spin, in a neutral periodic cell, La₄Lu₄O₁₂. It has a cutoff of 600 eV, mostly the GW potentials, a correction for Pulay stress, and 16 k-points, moved a quarter of a step off Γ. The 4f shell of Lu is held in the core. The learned potential PET-MAD searched for distortions from 34 shaken starts, in 2 orientations, and PBEsol relaxed its lowest minimum. Each functional relaxed the atoms and the lattice itself, and went on downhill wherever a vibration at Γ was unstable, alone or with a strain, whose stiffness was taken from the learned potential. So only distortions with this cell's period were tried. The film is a bulk cell with no surfaces, which can stretch and shear out of its plane. Its strain is counted from the stress-free cell's lattice in the same functional, made cubic at its own volume, and is positive in tension. Force constants are by central differences: along all 57 directions in PBEsol, and along the soft and polar ones (12 in r²SCAN+rVV10 and 12 in the LDA) in the others, with PBEsol's between the rest. Optical permittivities and Born charges are by perturbation theory, which VASP doesn't have for meta-GGAs. So each permittivity that is labelled r²SCAN+rVV10 has that functional's structure and forces, but PBEsol's optical part and Born charges on that structure. For fields of 1 MV/cm, the atoms are relaxed at fixed strain under the field's forces on their zero-field Born charges, with the symmetry that the field leaves. Gaps are on a finer mesh through Γ. A hybrid's is for the r²SCAN+rVV10 structure, as PBEsol's gap there plus the hybrid's change from it on a coarse mesh. The dielectric-dependent hybrid is PBE0 with its share of exact exchange set to 1 over PBEsol's mean optical permittivity there.", "definitions": "Permittivities are relative and at fixed strain, for one domain with classical ions at 0 K, and have no part from moving walls, hopping defects or carriers. a, b and c are the conventional axes of the ideal perovskite structure, as this cell deforms them. Where it shears them, values along a, b and c are along the three perpendicular directions that lie nearest to them. A mean is a third of the trace. A numerical range is for every force constant being 0.1 eV/Å² stiffer or softer, and a permittivity is given as over a value where a direction that carries a dipole is too flat to resolve. The permittivity between two fields is the change in electric displacement over the change in field, each applied to the relaxed cell. An axis's soft mode is the lowest transverse vibration that gives at least a tenth of the ions' permittivity along it, or else the one that gives most. Where several give about a tenth, a slight change in the forces can change which that is. Even with no strain, a film's plane can split equal vibrations, and so their share. A negative frequency is an imaginary one. A polar distortion is one that allows a polarisation which the ions on their ideal sites wouldn't, and may be only a dopant's off-centring. Shifts are from the nearest ideal sites, less the anions' mean shift. Their polarisation has no part from the electrons, and includes that of the atoms that move around a dopant or vacancy, which isn't ferroelectricity. Space groups hold within 0.012 Å, and coordinations are Hoppe's effective ones. A cell's framework is the bonds of the cations on Lu's sites, up to 1.3 times each one's mean length. The cell counts as its phase while it keeps most of the ideal framework's bonds, gains few others, and keeps roughly its shape, so it may be tilted, distorted, or rebuilt around a dopant.", "known_errors": ["Against measurements, where the first method is judged by marks that were set beforehand. In these checks alone, a cell with any polar distortion counts as having a 1/ε of 0, since none of the measured crystals is ferroelectric.", "1/ε of zirconates, hafnates, scandates and like perovskites at room temperature, in r²SCAN+rVV10, PBEsol and the LDA: 22 values are off by a mean 10%, 13% and 11%, or with signs −2.5%, −8% and −2.3% (mark 20%). That passes.", "1/ε between undoped oxides or their axes, in r²SCAN+rVV10, PBEsol and the LDA: 20 changes are off by 23%, 24% and 26% of their mean size (mark 50%); the sign is right in 20, 20 and 20 of 20 (mark 80%). That passes. Scored again afterwards, with each polar cell's own permittivity: 20 changes are off by 24%, 26% and 26% of their mean size; the sign is right in 20, 19 and 20 of 20.", "Anatase's soft mode under strain, with no measurement on strained rutile, in r²SCAN+rVV10, PBEsol and the LDA: 3 changes are off by 113%, 121% and 62% of their mean size (mark 50%); the sign is right in 3, 3 and 3 of 3 (mark 100%). That misses.", "The permittivity in a field has no check against measurements for such oxides.", "Undoped oxides' soft modes at room temperature, in r²SCAN+rVV10, PBEsol and the LDA: 11 values are off by a mean 17%, 27% and 15%, or with signs −14%, −27% and −9% (mark 15%). That misses.", "Lattice constants from rutile to RuO₂, IrO₂ and SnO₂, in r²SCAN+rVV10, PBEsol and the LDA: 6 changes are off by 10%, 17% and 16% of their mean size (mark 20%); the sign is right in 6, 6 and 6 of 6 (mark 100%). That passes.", "Undoped oxides' lattice constants at room temperature, in r²SCAN+rVV10, PBEsol and the LDA: 12 values are off by a mean 0.2%, 0.3% and 1.2%, or with signs −0.2%, −0.3% and −1.2% (mark 0.5%). That passes.", "Undoped oxides' optical permittivity, which for the first method is PBEsol's on its structure, in r²SCAN+rVV10, PBEsol and the LDA: 7 values are off by a mean 15%, 16% and 15%, or with signs 15%, 16% and 15% (mark 10%). That misses.", "Undoped oxides' gaps, mostly optical ones, in HSE06, the dielectric-dependent hybrid, r²SCAN+rVV10, PBEsol and the LDA: 18 values are off by a mean 8%, 6%, 29%, 42% and 40%, or with signs −2.6%, 3.0%, −29%, −42% and −40% (mark 10%); 11 changes are off by 38%, 20%, 38%, 48% and 43% of their mean size (mark 50%); the sign is right in 10, 11, 10, 9 and 10 of 11 (mark 80%). That passes.", "A ferroelectric cell's permittivity is that of one frozen domain. So a dopant or strain that makes it more polar can lower it here, and yet raise it at room temperature, by bringing the Curie point nearer. No such permittivity has a check against measurements.", "A finer k-mesh moved a soft mode's force constant by up to 0.1 eV/Å² in rutile, anatase and SrTiO₃, which is about 3% of a permittivity of 100, and 30% of one of 1,000. Equivalent axes can differ by as much. Four cases were repeated whole on finer meshes, which moved their gaps by under 1%.", "In the first 63 repeats in Quantum ESPRESSO, with other potentials, PBEsol's 1/ε differed by a median 3%. Soft crystals differed more: KTaO₃'s permittivity was about 330 here and 2,500 there, and BaO's 109 and 75.", "The learned potential slightly favours polar forms. Of the first 135 cells that were searched again from another seed, two ended lower, by 1 and 4 meV per formula unit. "], "static_permittivity_normal_to_the_film": {"r²SCAN+rVV10": 25.7, "PBEsol": 26.4, "LDA": 24.9}, "static_permittivity_along_a_b_c": {"r²SCAN+rVV10": [34.1, 38.4, 25.6], "PBEsol": [35.5, 41.6, 26.3], "LDA": [33.1, 39.0, 24.9]}, "mean_static_permittivity": {"r²SCAN+rVV10": 32.7, "PBEsol": 34.5, "LDA": 32.3}, "optical_permittivity_along_a_b_c": {"PBEsol on the r²SCAN+rVV10 structure": [4.7, 4.51, 4.67], "PBEsol": [4.71, 4.48, 4.67], "LDA": [4.72, 4.5, 4.69]}, "normal to the film": {"static_permittivity's_numerical_range": {"r²SCAN+rVV10": [25.2, 26.2], "PBEsol": [25.8, 26.9], "LDA": [24.4, 25.4]}, "permittivity_between_fields_of_±1_MV_per_cm": {"r²SCAN+rVV10": 25.8, "PBEsol": 26.4, "LDA": 24.9}, "polarisation_gained_in_each_field_uC_per_cm2": {"r²SCAN+rVV10": [2.19, 2.19], "PBEsol": [2.25, 2.25], "LDA": [2.12, 2.12]}, "energy_stored_in_each_field_J_per_cm3": {"r²SCAN+rVV10": [1.1, 1.1], "PBEsol": [1.12, 1.12], "LDA": [1.06, 1.06]}}, "soft_mode_along_a_b_c_per_cm": {"r²SCAN+rVV10": [77, 77, 126], "PBEsol": [74, 72, 124], "LDA": [79, 73, 128]}, "its_share_of_the_ions'_permittivity": {"r²SCAN+rVV10": [0.14, 0.18, 0.21], "PBEsol": [0.15, 0.26, 0.19], "LDA": [0.13, 0.18, 0.21]}, "the_cell's_lowest_and_highest_optical_vibration_per_cm": {"PBEsol": [72, 629]}, "gap_eV": {"r²SCAN+rVV10": 5.09, "PBEsol": 4.5, "LDA": 4.44, "HSE06": 6.54, "dielectric-dependent hybrid": 6.93}, "dielectric-dependent_hybrid's_share_of_exact_exchange": 0.216, "space_group": {"r²SCAN+rVV10": "P2_1/m", "PBEsol": "P2_1/m", "LDA": "P2_1/m"}, "a_b_c_A": {"r²SCAN+rVV10": [4.233, 4.233, 4.088], "PBEsol": [4.221, 4.221, 4.075], "LDA": [4.187, 4.187, 4.044]}, "angles_deg": {"r²SCAN+rVV10": [90.0, 88.2, 90.0], "PBEsol": [90.0, 88.1, 90.0], "LDA": [90.0, 88.1, 90.0]}, "volume_per_formula_unit_A3": {"r²SCAN+rVV10": 73.22, "PBEsol": 72.56, "LDA": 70.85}, "mean_polar_shift_of_Lu_along_a_b_c_A": {"r²SCAN+rVV10": [0.0, 0.0, 0.0], "PBEsol": [0.0, 0.0, 0.0], "LDA": [0.0, 0.0, 0.0]}, "mean_angle_at_the_anions_that_join_octahedra_deg": {"r²SCAN+rVV10": 142.8, "PBEsol": 142.1, "LDA": 142.4}, "as_a_film": {"normal_along_a_b_c": [-0.02, 0.0, 1.0], "mean_stress_in_the_plane_GPa": {"r²SCAN+rVV10": 5.2, "PBEsol": 4.9, "LDA": 5.4}, "energy_over_the_stress-free_cell_meV_per_formula_unit": {"r²SCAN+rVV10": 46.3, "PBEsol": 43.8, "LDA": 47.8}}, "what_explains_them_in_r²SCAN+rVV10": {"by_element": {"La": {"mean_bond_A": 2.492, "shortest_bond_A": 2.379, "coordination": 5.7, "largest_shift_A": 0.3, "mean_PBEsol_born_charge_along_a_b_c_e": [4.3, 3.77, 4.27]}, "Lu": {"mean_bond_A": 2.205, "shortest_bond_A": 2.158, "coordination": 6.0, "largest_shift_A": 0.0, "mean_PBEsol_born_charge_along_a_b_c_e": [3.79, 3.79, 3.86]}, "O": {"largest_shift_A": 0.73, "mean_PBEsol_born_charge_along_a_b_c_e": [-2.7, -2.52, -2.71]}}, "framework's_bonds": {"ideal": 24, "lost": 0, "new": 0}, "valence_edge": {"over_the_mean_potential_at_the_oxygen_cores_eV": 121.38, "elements'_shares": {"O": 0.88, "Lu": 0.07, "La": 0.05}}, "conduction_edge": {"over_the_mean_potential_at_the_oxygen_cores_eV": 126.47, "elements'_shares": {"La": 0.73, "Lu": 0.25}}}, "changes": {"from": "perovskite LaLuO₃, as a (001) film at 0% biaxial strain", "1000 over the static permittivity normal to the film": {"r²SCAN+rVV10": 2.5, "PBEsol": 2.8, "LDA": 3.1, "methods_agree_on_the_sign": "yes"}, "1000 over the mean static permittivity": {"r²SCAN+rVV10": -3.8, "PBEsol": -3.3, "LDA": -3.1, "methods_agree_on_the_sign": "yes"}, "the permittivity between fields of ±1 MV/cm normal to the film": {"r²SCAN+rVV10": -1.9, "PBEsol": -2.2, "LDA": -2.3, "methods_agree_on_the_sign": "yes"}, "the gap, in eV": {"r²SCAN+rVV10": -0.03, "PBEsol": -0.01, "LDA": 0.0, "HSE06": -0.05, "dielectric-dependent hybrid": -0.04, "methods_agree_on_the_sign": "too close to tell"}}, "r²SCAN+rVV10_structure": {"cell_A": [[4.363, 0.0, 4.086], [-4.103, 0.0, 4.086], [0.0, -8.466, 0.0]], "fractional_positions": {"La": "0.9539 0.9812 0.5000; 0.0461 0.0188 0.0000; 0.4519 0.5124 0.5000; 0.5481 0.4876 0.0000", "Lu": "0.0000 0.5000 0.7500; 0.0000 0.5000 0.2500; 0.5000 0.0000 0.7500; 0.5000 0.0000 0.2500", "O": "0.0461 0.3842 0.5000; 0.9539 0.6158 0.0000; 0.3008 0.3022 0.8116; 0.5485 0.1165 0.5000; 0.3008 0.3022 0.1884; 0.4515 0.8835 0.0000; 0.1980 0.8038 0.6847; 0.1980 0.8038 0.3153; 0.8020 0.1962 0.8153; 0.6992 0.6978 0.6884; 0.8020 0.1962 0.1847; 0.6992 0.6978 0.3116"}}, "run_times": ["a search with the learned potential PET-MAD, 2 runs (20 atoms): 73 to 116 s each on 16 vCPUs (AMD EPYC, Intel Xeon).", "PBEsol relaxation in VASP, 4 runs (20 atoms): 150 to 284 s each on 16 vCPUs (AMD EPYC, Intel Xeon).", "PBEsol forces on displaced atoms in VASP, 5 runs (20 atoms): 1,016 to 1,161 s each on 16 vCPUs (AMD EPYC).", "r²SCAN+rVV10 relaxation in VASP, 2 runs (20 atoms): 724 to 884 s each on 16 vCPUs (AMD EPYC, Intel Xeon).", "PBEsol permittivity and Born charges by perturbation theory in VASP, 3 runs (20 atoms): 703 to 807 s each on 16 vCPUs (AMD EPYC).", "r²SCAN+rVV10 forces on displaced atoms in VASP, 5 runs (20 atoms): 819 to 1,142 s each on 16 vCPUs (AMD EPYC, Intel Xeon).", "r²SCAN+rVV10 relaxation under constant forces in VASP (20 atoms): 893 s on 16 vCPUs (Intel Xeon).", "r²SCAN+rVV10 levels on a fine mesh in VASP (20 atoms): 330 s on 16 vCPUs (AMD EPYC).", "PBEsol relaxation under constant forces in VASP (20 atoms): 264 s on 16 vCPUs (AMD EPYC).", "PBEsol levels on a fine mesh in VASP, 3 runs (20 atoms): 169 to 193 s each on 16 vCPUs (AMD EPYC, Intel Xeon).", "LDA relaxation in VASP, 2 runs (20 atoms): 296 to 355 s each on 16 vCPUs (AMD EPYC).", "LDA forces on displaced atoms in VASP, 2 runs (20 atoms): 530 to 1,072 s each on 16 vCPUs (AMD EPYC, Intel Xeon).", "LDA permittivity and Born charges by perturbation theory in VASP (20 atoms): 1,133 s on 16 vCPUs (Intel Xeon).", "LDA relaxation under constant forces in VASP (20 atoms): 275 s on 16 vCPUs (AMD EPYC).", "LDA levels on a fine mesh in VASP (20 atoms): 218 s on 16 vCPUs (AMD EPYC).", "HSE06 single point in VASP, 2 runs (20 atoms): 493 to 566 s each on 32 vCPUs (AMD EPYC).", "dielectric-dependent hybrid single point in VASP (20 atoms): 643 s on 32 vCPUs (AMD EPYC)."]}